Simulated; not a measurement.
{"formula": "BaCuAs2O7", "space_group": "P2_1/c", "property": "electronic permittivity and Born charges", "method": {"name": "HSE06 perturbation theory, with the ions held, on the structure from r²SCAN, in its magnetic order", "program": "dft", "known_error": "In our tests of HSE06 on 15 magnetic insulators, beside four in which it gave no value or didn't finish, the electronic permittivity was typically 6% from the measured one, and no crystal's mean error was much over 10%, except in two compounds of Eu, whose values were 20 and 51% too high."}, "notes": ["The indices and the reflectance, at normal incidence, hold well below the gap and above the vibrations, and the polarisability is by Clausius and Mossotti's relation. A single permittivity is a mean over directions, and the single index and the reflectance follow from the mean electronic permittivity. The principal indices are listed lowest first, and the birefringence is their spread.", "Tensors have x along a and y in the plane of a and b, and a Born tensor is that of the atom at its site's listed position, with a row for each direction of the field. An element's sites are numbered in the structure's order.", "The structure's stability wasn't tested in HSE06.", "The remaining notes are on the crystal's structure and ground state.", "r²SCAN can choose the wrong magnetic order, or give one to a crystal that really has none."], "caution": "The crystal's structure or ground state is in some doubt; see the notes after the results.", "values": {"electronic_permittivity": 3.08, "refractive_index": 1.76, "principal_refractive_indices": [1.71, 1.772, 1.783], "birefringence": 0.073, "reflectance_below_the_gap": 0.075, "electronic_polarisability_Å3_per_formula_unit": 15.7, "electronic_permittivity_tensor": [[2.97, 0, -0.09], [0, 3.18, 0], [-0.09, 0, 3.09]], "born_charges_e": [{"site": "Ba", "mean": 2.77, "tensor": [[2.96, 0.21, -0.01], [-0.02, 2.71, 0.08], [-0.06, 0.3, 2.65]]}, {"site": "Cu", "mean": 2.11, "tensor": [[1.73, 0.09, -0.49], [0.36, 2.44, 0.16], [-0.29, 0.34, 2.16]]}, {"site": "As1", "mean": 3.59, "tensor": [[3.36, -0.26, 0.04], [0.08, 3.97, -0.3], [-0.49, 0.79, 3.46]]}, {"site": "As2", "mean": 3.59, "tensor": [[3.1, -0.09, -0.15], [-0.22, 3.96, -0.76], [0.05, 0.14, 3.71]]}, {"site": "O1", "mean": -1.69, "tensor": [[-1.68, -0.04, -0.36], [-0.11, -1.35, 0.02], [-0.38, -0.1, -2.03]]}, {"site": "O2", "mean": -1.7, "tensor": [[-2.14, 0.08, 0.41], [0.04, -1.68, 0.13], [0.35, 0.02, -1.29]]}, {"site": "O3", "mean": -1.69, "tensor": [[-1.44, -0.09, 0.41], [-0.18, -2.0, 0.52], [0.46, 0.28, -1.64]]}, {"site": "O4", "mean": -1.83, "tensor": [[-0.94, -0.26, 0.23], [-0.22, -2.48, 1.03], [0.26, 1.09, -2.07]]}, {"site": "O5", "mean": -1.75, "tensor": [[-1.61, 0.22, -0.13], [0.2, -1.57, 0.19], [-0.25, 0.27, -2.08]]}, {"site": "O6", "mean": -1.69, "tensor": [[-2.09, -0.24, 0.13], [-0.17, -1.26, -0.09], [0.42, 0.14, -1.71]]}, {"site": "O7", "mean": -1.71, "tensor": [[-1.25, -0.16, -0.07], [-0.23, -2.72, 0.14], [-0.08, 0.39, -1.17]]}]}, "structure": {"cell": {"a": 5.821, "b": 8.441, "c": 14.154, "beta": 112.73}, "sites": [["Ba", "4e", -0.0012, 0.1509, 0.2132], ["Cu", "4e", 0.3388, 0.6402, 0.6208], ["As", "4e", 0.336, 0.1821, 0.0064], ["As", "4e", 0.4036, 0.0336, 0.6557], ["O", "4e", 0.1012, 0.1587, 0.8948], ["O", "4e", 0.1609, 0.0585, 0.6874], ["O", "4e", 0.3041, 0.0909, 0.1074], ["O", "4e", 0.3308, 0.1136, 0.5336], ["O", "4e", 0.3365, 0.6249, 0.7621], ["O", "4e", 0.3713, 0.649, 0.488], ["O", "4e", 0.4911, 0.6538, 0.1498]], "relaxed_in": "r²SCAN", "starting_structure": "a calculated one from the Materials Project"}, "ground_state": {"method": "r²SCAN", "program": "dft", "energy_above_hull_meV_per_atom": 0, "magnetic_order": "antiferromagnetic"}, "notes_on_the_results": {"notes": ["The remaining notes are on the crystal's structure and ground state.", "Without a U, the gap in r²SCAN of a compound with moments on an open d shell can be several times too narrow."]}, "run_times": {"this_property": ["HSE06 single point (44 atoms, 8 k-points, spin-polarised): 3.0 min on 16 vCPUs (AMD EPYC).", "HSE06 DFPT permittivity and Born charges with their ground state (44 atoms, 8 k-points, further k-points of its own for the field's response, spin-polarised): 17 min on 32 vCPUs (AMD EPYC).", "Together these used 9.8 vCPU-hours."]}}